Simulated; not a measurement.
{"formula": "NbVIr6", "space_group": "P-6m2", "property": "plasma frequency and Fermi velocity", "method": {"name": "r²SCAN", "program": "The DFT code and BoltzTraP2 26.3.1", "known_error": "In our tests on 28 metals, its plasma frequencies missed the measured ones by 13% in the median and were mostly too high, most of all in the magnets Fe and FeSn, at 1.7 and 2.6 times the measured."}, "notes": ["BoltzTraP2 interpolated the bands from 363 irreducible k-points. The sums over the Fermi surface are at 300 K, without spin–orbit coupling. The plasma frequency is Drude's, unscreened. All electrons are taken to have one mean free path λ, which isn't calculated. Correlations that make electrons heavier are left out."], "values": {"plasma_frequency_eV": 4.87, "rms_fermi_velocity_1e5_m_per_s": 6.08, "resistivity_times_mean_free_path_1e-16_ohm_m2": 13.1, "lowest_plasma_frequency_eV": 4.56, "highest_plasma_frequency_eV": 5.44, "resistivity_times_mean_free_path_along_best_axis_1e-16_ohm_m2": 10.3, "resistivity_times_mean_free_path_along_worst_axis_1e-16_ohm_m2": 15.2}, "structure": {"cell": {"a": 5.49, "c": 4.391}, "sites": [["Nb", "1a", 0, 0, 0], ["V", "1d", "1/3", "2/3", 0.5], ["Ir", "3j", 0.4988, 0.5012, 0], ["Ir", "3k", 0.8303, 0.1697, 0.5]], "relaxed_in": "r²SCAN", "starting_structure": "a calculated one from the Open Quantum Materials Database"}, "ground_state": {"method": "r²SCAN", "program": "dft", "energy_above_hull_meV_per_atom": 24, "magnetic_order": "none"}, "notes_on_the_results": {"notes": ["The plasma frequency is 4.56 eV in the ab plane and 5.44 along c, with a root mean square of 4.87. On their own k-mesh, these sums have 0.35 states per eV and atom at the Fermi level.", "The resistivity times λ is 15.2 × 10⁻¹⁶ Ω m² in the ab plane and 10.3 along c, with a harmonic mean of 13.1."]}, "run_times": {"this_property": ["r²SCAN single point with band energies, 2 runs (8 atoms, 441 k-points): 16 s (bands at 72 k-points) and 23 s (bands at 152 k-points) on 4 vCPUs (AMD EPYC).", "r²SCAN single point with band energies, 3 runs (8 atoms, 441 k-points): from 13 s to 16 s (both of those: bands at 320 k-points) on 16 vCPUs (AMD EPYC), summing to 43 s.", "BoltzTraP2, band interpolation and Boltzmann transport, 3 runs (8 atoms): from 7 s (7 bands, 72 irreducible k-points) to 9 s (8 bands, 363 irreducible k-points) on 4 vCPUs (AMD EPYC), summing to 23 s.", "Together these used 16 vCPU-minutes."]}}